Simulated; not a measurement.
{"formula": "Cu2MgSiS4", "space_group": "Pmn2_1", "property": "point defect", "of": {"defect": "Zn on Cu's site"}, "method": {"name": "r²SCAN supercell at one k-point, searched from several starting structures in PBEsol, corrected for its size, and set against HSE06's band edges", "program": "VASP 6.6.1, with our DFT code for the band edges and the permittivity, and pydefect 0.10.1 for the correction", "known_error": "Twenty donors' levels were 0.15 eV from measured ones on average, but the seven deeper than 0.1 eV were 0.4 off and the worst 1.4; formation energies were 0.5 eV off for Schottky and Frenkel pairs, nearly all in halides, and a like calculation of neutral oxygen vacancies was 0.8 eV off."}, "notes": ["Charges from +1 to −1 were calculated, in a supercell of 64 atoms whose images lie 11.7 Å apart. There, at one mean-value k-point, away from Γ, VASP relaxed ten defect structures with PBEsol, and then, with r²SCAN, the best at each charge that the defect held. A relaxation stops, often at its first step in the second functional, once it is predicted to gain under 4 meV more in the first or 8 meV in the second, and that gain is counted. One that runs out of steps may have up to 50 meV left. The size correction (after Kumagai and Oba) uses a static permittivity of 7.8 to 8.3 by axis.", "The remaining notes are on the crystal's structure and ground state.", "r²SCAN puts Cu's and Ag's filled d levels too high, so such a compound's gap is typically 0.6 to 1.1 eV too narrow, and can close."], "caution": "Some of these results are doubtful; see the notes after them.", "structure": {"cell": {"a": 7.543, "b": 6.406, "c": 6.17}, "sites": [["Cu", "4b", 0.2479, 0.1766, 0], ["Mg", "2a", 0, 0.3439, 0.4897], ["Si", "2a", 0, 0.678, 0.9919], ["S", "2a", 0, 0.3587, 0.889], ["S", "2a", 0, 0.6953, 0.3389], ["S", "4b", 0.2284, 0.8379, 0.8691]], "relaxed_in": "r²SCAN", "starting_structure": "a measured one from the Crystallography Open Database"}, "values": {"host_band_gap_eV": 3.06, "stable_charges": null, "transition_levels": [{"charges": "+1/0", "above_valence_band_eV": null, "below_conduction_band_eV": null}, {"charges": "0/-1", "above_valence_band_eV": null, "below_conduction_band_eV": null}], "formation_energy_with_fermi_level_at_valence_band_top_eV": {"+1": -0.26, "0": null, "-1": 4.88}, "formation_energy_with_fermi_level_in_mid_gap_eV": 1.27, "growth_for_these_energies": {"favours_the_defect": "most", "chemical_potentials_from_elements_at_0_K_eV": {"Zn": -1.15, "Cu": 0.0}, "in_equilibrium_with": ["elemental Cu", "solid Mg₂SiS₄ from the Materials Project", "solid Cu₂ZnSiS₄ from the Materials Project"]}, "unpaired_electrons": {"+1": 0, "0": 1, "-1": 0}}, "ground_state": {"method": "r²SCAN", "program": "our DFT code", "energy_above_hull_meV_per_atom": 2, "magnetic_order": "none"}, "notes_on_the_results": {"notes": ["Aligned by the mean electrostatic potential, HSE06's valence-band top lies 0.77 eV below r²SCAN's, and its conduction-band bottom 0.07 eV above r²SCAN's, whose gap is 2.22 eV with the supercell's settings. Unless it is said below, a deep level stays put while those edges move, so its depth changes by that edge's shift.", "The charges' crossing (+1/−1) lies 2.57 eV above the valence-band top.", "At a charge of +1, it has 4 S at 2.35 Å, where Cu had 4 S at 2.29 to 2.32 Å. At a charge of −1, it has 3 S at 2.37 to 2.42 Å, 1 Si at 2.38 Å and 1 Mg at 2.76 Å, where Cu had 4 S at 2.29 to 2.32 Å (of which 1 S is now 3.41 Å away), and lies 1.1 Å off the site. At a charge of 0 the defect has the localised electron. 31% of its orbital is on one Si, with 37% in all on three S nearby. The Si's 4 bonds to S, of 2.13 to 2.18 Å, lengthen by between 0.06 and 0.25 Å.", "These energies put the crystal 2 meV per atom above its competing phases of other formulas, which is within the functional's error, so it is taken as level with them, which narrows the chemical potentials' range or fixes them.", "The following capture's numbers are only for information, and aren't settled, since the energy of one of its two charges isn't. At a charge of 0 the defect can capture a hole from the valence-band top, which frees 2.54 eV. The atoms then move, by 2.8 amu^½ Å in mass-weighted distance, and give 0.73 eV to phonons, so the emission peaks at 1.81 eV. Of that relaxation, 0.07 eV is the correction for the cell's size, mostly for the ions' polarisation beyond it. The motion and its forces are only those within the cell. By the forces that set off that motion, the phonons' mean energy is 35 meV, and so the Huang–Rhys factor is 21. That makes the band 0.38 eV wide at half its height in the cold, and 0.49 eV at 300 K. The two states' parabolas cross 1.1 eV up, which is the classical barrier to capture without light. Any error in HSE06's gap passes into these energies.", "At a charge of 0 the electron is loosely trapped. In our tests such ones came out up to 1.1 eV deeper than in HSE06, so that charge's energy and levels aren't settled.", "These numbers aren't settled, and are only for information. The charges that came out stable are +1, 0 and −1. With the Fermi level at the valence-band top, the formation energy came out at 2.27 eV at a charge of 0. A localised carrier's energy is from an orbital of the distorted cell without it, and moves with its band edge from r²SCAN to HSE06. Counted from the valence-band top, the runs put the level (+1/0) at 2.54 eV and the level (0/−1) at 2.61 eV.", "With the Fermi level less than 0.26 eV above the valence-band top its energy is below zero, so it would form until it had pushed the Fermi level back.", "Only the nearest neighbours are listed, so longer bonds may be left out. HSE06 often makes so wide a gap too narrow, by a few tenths of an eV or, in the widest, by over 2 eV, so levels may lie further from one edge or both than is given, and one just inside the true gap may be missed. The edges' error also passes into the formation energies of charged states, and of those with a shallow or localised carrier."]}, "run_times": {"this_property": ["Our DFT code, r²SCAN single point (16 atoms, 36 k-points): 9 s on 4 vCPUs (AMD EPYC).", "Our DFT code, HSE06 single point with band energies (16 atoms, 36 k-points, bands at 3 k-points): 84 s on 16 vCPUs (AMD EPYC).", "Our DFT code, r²SCAN single point with band energies (16 atoms, 64 k-points, bands at 4 k-points): 11 s on 4 vCPUs (AMD EPYC).", "Our DFT code, r²SCAN DFPT Γ-point phonons, permittivity and Born charges with their ground state (16 atoms, 54 k-points, further k-points of its own for the field's response): 63 s on 16 vCPUs (AMD EPYC).", "pydefect, finite-size charge corrections, 15 runs: 2 to 4 s each on 4 vCPUs (AMD EPYC), summing to 38 s.", "Its runs, timed or not, include those on the perfect crystal, and any on an element, but not those behind its hull of competing phases."]}}